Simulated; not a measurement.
{"formula": "Mn4Ni15In", "space_group": "P4/mmm", "property": "plasma frequency and Fermi velocity", "method": {"name": "r²SCAN", "program": "The DFT code and BoltzTraP2 26.3.1", "known_error": "In our tests on 28 metals, its plasma frequencies missed the measured ones by 13% in the median and were mostly too high, most of all in the magnets Fe and FeSn, at 1.7 and 2.6 times the measured."}, "notes": ["BoltzTraP2 interpolated the bands from 4023 irreducible k-points. The sums over the Fermi surface are at 300 K, without spin–orbit coupling. The plasma frequency is Drude's, unscreened. All electrons are taken to have one mean free path λ, which isn't calculated. Correlations that make electrons heavier are left out.", "These are the figures of the magnetic order that is given, and can change much with that order.", "The remaining notes are on the crystal's structure and ground state.", "r²SCAN can give a metal moments that are too large, or that the real one lacks, and can choose the wrong order."], "caution": "The crystal's structure or ground state is in some doubt; see the notes after the results.", "values": {"plasma_frequency_eV": 4.64, "rms_fermi_velocity_1e5_m_per_s": 4.34, "resistivity_times_mean_free_path_1e-16_ohm_m2": 11.9, "lowest_plasma_frequency_eV": 4.19, "highest_plasma_frequency_eV": 4.84, "resistivity_times_mean_free_path_along_best_axis_1e-16_ohm_m2": 10.5, "resistivity_times_mean_free_path_along_worst_axis_1e-16_ohm_m2": 16.2, "spin_polarisation_of_current_percent": 52}, "structure": {"cell": {"a": 3.585, "c": 17.846}, "sites": [["Mn", "2g", 0, 0, 0.2054], ["Mn", "2g", 0, 0, 0.4019], ["Ni", "1c", 0.5, 0.5, 0], ["Ni", "2e", 0, 0.5, 0.5], ["Ni", "2h", 0.5, 0.5, 0.2049], ["Ni", "2h", 0.5, 0.5, 0.4017], ["Ni", "4i", 0, 0.5, 0.1079], ["Ni", "4i", 0, 0.5, 0.3036], ["In", "1a", 0, 0, 0]], "relaxed_in": "r²SCAN", "starting_structure": "a calculated one from the Alexandria database"}, "ground_state": {"method": "r²SCAN", "program": "dft", "energy_above_hull_meV_per_atom": 20, "magnetic_order": "ferromagnetic", "kind_of_order_is_decided_in_this_method": false}, "notes_on_the_results": {"notes": ["The plasma frequency is 4.84 eV in the ab plane and 4.19 along c, with a root mean square of 4.64.", "The resistivity times λ is 10.5 × 10⁻¹⁶ Ω m² in the ab plane and 16.2 along c, with a harmonic mean of 11.9.", "The mean plasma frequency is 4.04 eV for the majority spin and 2.28 eV for the minority spin, which add in squares. In these sums the two spins have 0.16 and 0.34 states per eV and atom, with root-mean-square velocities of 6.62 and 2.60 × 10⁵ m/s. With one relaxation time, the current's spin polarisation is 52%, in favour of the majority spin.", "The remaining notes are on the crystal's structure and ground state.", "The magnetic order is undecided, since the lowest states are too close to rank with confidence."]}, "run_times": {"this_property": ["r²SCAN single point with band energies, 45 runs (20 atoms, 968 k-points, spin-polarised): from 51 s (bands at 108 k-points) to 5.3 min (bands at 201 k-points) on 16 vCPUs, summing to 94 min.", "BoltzTraP2, band interpolation and Boltzmann transport, 5 runs (20 atoms): from 11 s (30 bands, 45 irreducible k-points) to 44 s (32 bands, 1,512 irreducible k-points) on 4 vCPUs (AMD EPYC), summing to 1.8 min.", "BoltzTraP2, band interpolation and Boltzmann transport (20 atoms, 32 bands, 4,023 irreducible k-points): 2.0 min on 32 vCPUs (AMD EPYC).", "Together these used 26 vCPU-hours."]}}